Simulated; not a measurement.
{"formula": "KNaBeF4", "space_group": "P2_1/m", "property": "relaxed structure and formation energy", "method": {"name": "r²SCAN", "program": "dft", "known_error": "On oxides and halides in our tests, it missed measured formation enthalpies by 0.07 eV per atom and volumes by 1% on average. Its competing phases and elements may have used any of our builds. Put on one zero, their energies agreed within 0.13 meV per atom in nine of ten, but about one magnetic run in fifty ended in another state."}, "notes": ["A learned potential took the relaxation's first steps, and DFT finished it. No distortion of lower symmetry was looked for, except any that an order of spins or orbitals brings, so the crystal may be unstable against one.", "The hull is built from a list of measured and predicted phases of these elements, in the same method. Most of those were relaxed by a learned potential and then loosely by DFT, which in a few left the potential's cell as it was.", "A label such as F1 counts that element's sites, in the structure's order.", "The formation energy is relative to bcc K, bcc Na, hcp Be and F₂ molecules.", "Our list of phases has no other structure of this formula, so none was compared.", "The gap of a halide in r²SCAN is typically 25 to 35% too narrow, by our tests."], "values": {"formation_energy_eV_per_atom": -3.27, "energy_above_hull_meV_per_atom": 20, "cohesive_energy_eV_per_atom": 4.59, "band_gap_eV": 8.06, "gap_is_direct": false, "least_direct_gap_eV": 8.18, "density_g_per_cm3": 2.74, "volume_Å3_per_atom": 12.76, "magnetic_order": "none", "dimensions_of_bonding": 3, "is_polar": false, "nearest_neighbours_Å": {"Be–F": 1.53, "Na–F": 2.31, "K–F": 2.56}, "neighbours": {"K": "10 F at 2.56 to 3.01 Å [1 more F at 3.58 Å]", "Na": "9 F at 2.31 to 2.83 Å and 2 Be at 2.70 and 2.84 Å", "Be": "4 F (1 at 1.53, 2 at 1.55 and 1 at 1.56 Å) [BeF₄ tetrahedron, angles 106 to 112°]", "F1": "1 Be at 1.56 Å, 4 Na (1 at 2.31, 1 at 2.54 and 2 at 2.83 Å) and 1 K at 2.56 Å", "F2": "1 Be at 1.53 Å, 1 Na at 2.35 Å and 3 K (1 at 2.72 and 2 at 2.79 Å)", "F3": "1 Be at 1.55 Å, 2 Na at 2.32 and 2.58 Å and 3 K (1 at 2.80, 1 at 2.96 and 1 at 3.01 Å)"}, "shortest_distances_of_other_pairs_Å": {"K–Be": 3.15, "Na–Na": 3.24, "K–K": 3.45, "K–Na": 3.52}, "lowest_mixture_of_other_formulas": [{"formula": "K3NaBe2F8", "space_group": "P-3m1", "share_of_atoms": 0.667, "formation_energy_eV_per_atom": -3.308, "structure_is_from": "the Materials Project"}, {"formula": "Na2BeF4", "space_group": "Pnma", "share_of_atoms": 0.333, "formation_energy_eV_per_atom": -3.252, "structure_is_from": "the Materials Project"}], "energy_above_that_mixture_meV_per_atom": 20}, "structure": {"cell": {"a": 4.829, "b": 5.434, "c": 7.073, "beta": 105.82}, "sites": [["K", "2e", 0.206, 0.25, 0.1025], ["Na", "2e", 0.8206, 0.25, 0.5078], ["Be", "2e", 0.3833, 0.25, 0.7062], ["F", "2e", 0.3332, 0.25, 0.4789], ["F", "2e", 0.7056, 0.25, 0.8097], ["F", "4f", 0.2309, 0.0178, 0.7545]], "relaxed_in": "r²SCAN", "before_relaxation": {"source": "a calculated one from the Alexandria database", "space_group": "P2_1/m", "cell": {"a": 4.927, "b": 5.566, "c": 7.203, "beta": 105.57}, "sites": [["K", "2e", 0.2017, 0.25, 0.1047], ["Na", "2e", 0.8142, 0.25, 0.5013], ["Be", "2e", 0.3832, 0.25, 0.7064], ["F", "2e", 0.3264, 0.25, 0.4803], ["F", "2e", 0.7042, 0.25, 0.8034], ["F", "4f", 0.2374, 0.0201, 0.7588]]}}, "notes_on_the_results": {"notes": ["Through its 9 F, Na shares faces with 2 Na and 1 Be, edges with 2 Na and 3 Be, and corners with 4 Na. Through its 4 F, Be shares a face with 1 Na, and edges with 3 Na. That count leaves out K.", "No moments survive from a start with parallel spins.", "The band gap is indirect, from the zone-boundary point k = (0.5, 0, 0) to Γ. The least direct gap lies at Γ. Here k is in the reciprocal axes of the conventional cell."]}, "run_times": {"relaxation_and_ground_state": ["The learned potential PET-MAD, first guess at the structure, which DFT may not use (14 atoms): 12 s on 4 vCPUs (Intel Xeon).", "r²SCAN single point, 2 runs (14 atoms): 18 s (60 k-points, spin-polarised) and 20 s (216 k-points) on 4 vCPUs (Intel Xeon).", "r²SCAN relaxation (14 atoms, 60 k-points, 5 steps): 7 s on 16 vCPUs (Intel Xeon).", "r²SCAN single point with band energies (14 atoms, 60 k-points, bands at 127 k-points): 5 s on 16 vCPUs (AMD EPYC).", "r²SCAN single point with band energies, 2 runs (14 atoms, 60 k-points): 11 s (bands at 11 k-points) and 20 s (bands at 22 k-points) on 4 vCPUs (Intel Xeon).", "Together these used 8.6 vCPU-minutes."]}}